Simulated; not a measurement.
{"formula": "BaMg2FeH8", "space_group": "P-3m1", "property": "surface energy and band edges", "of": {"face": "(1 0 -1 0)", "termination": "MgH2, with 2 H at 0.66 Å beneath it as cut"}, "method": {"name": "r²SCAN on a slab, with HSE06 for the band edges that are marked so", "program": "dft", "known_error": "In our tests on ten faces, ionisation energies were on average 0.4 eV off in HSE06 and 0.8 in r²SCAN, and up to 1.1 and 1.7 too low (MgO), and seven faces' affinities 0.3 and 0.4 eV off on average, and up to 0.9 and 1.2; the surface energy is untested."}, "notes": ["The band edges are the crystal's own, and leave out the face's states in the gap.", "The slab is bare and stoichiometric. A learned potential (PET-OMat) chose its cut and starting positions, from which r²SCAN relaxed it, with its middle held. A reconstruction may have been missed.", "The remaining notes are on the crystal's structure and ground state.", "The gap in r²SCAN is typically 20 to 30% too narrow, by our tests."], "caution": "Some of these results are doubtful; see the notes after them.", "structure": {"cell": {"a": 4.533, "c": 6.911}, "sites": [["Ba", "1a", 0, 0, 0], ["Mg", "2d", "1/3", "2/3", 0.389], ["Fe", "1b", 0, 0, 0.5], ["H", "2d", "1/3", "2/3", 0.1125], ["H", "6i", 0.1598, 0.8402, 0.6353]], "relaxed_in": "r²SCAN", "starting_structure": "a calculated one from the Materials Project", "slab": {"atoms": 60, "thickness_A": 19.6, "surface_cell": {"a": 4.53, "b": 6.91, "gamma": 90.0}}}, "values": {"surface_energy_J_per_m2": 0.51, "ionisation_energy_eV": 4.16, "electron_affinity_eV": 2.24, "ionisation_energy_hse06_eV": 5.29, "electron_affinity_hse06_eV": 1.78, "gap_at_face_eV": 1.78, "filled_surface_states_above_valence_top_eV": 0.15, "tensile_surface_stress_averaged_over_directions_N_per_m": 0.8, "outer_atoms_move_out_from_slab_middle_A": {"H": 0.06, "Mg": -0.29}}, "ground_state": {"method": "r²SCAN", "program": "dft", "energy_above_hull_meV_per_atom": 0, "magnetic_order": "none"}, "notes_on_the_results": {"notes": ["The band edges in HSE06 rest on its gap for the crystal, of 3.52 eV. If this gap lies between the filled and the empty d levels of Fe, HSE06 may overstate it, since in pyrite it sets such levels over 1 eV farther apart than GW does (Zhang and Jiang, 2021, Front. Chem. 9, 747972).", "The cut breaks 6.4 Ba–H (2.73 Å) and 6.4 Mg–H (2.18 Å) bonds per nm², besides 12.8 Mg–H (2.27 Å) contacts, for the two new faces together."]}, "run_times": {"this_property": ["The learned potential PET-OMat, first guess at the structure, which DFT may not use (12 atoms): 9 s on 4 vCPUs (AMD EPYC).", "The learned potential PET-OMat, screening and relaxations of candidate slabs, 3 runs (at most 128 atoms): from 90 s (1 face) to 6.5 min (12 faces) on 16 vCPUs (Intel Xeon), summing to 10 min.", "r²SCAN relaxation in a fixed cell, 5 runs (cell with vacuum): from 10 s (36 atoms, 16 k-points, 3 steps) to 34 s (144 atoms, 4 k-points, 4 steps) on 16 vCPUs (AMD EPYC), summing to 99 s.", "r²SCAN relaxation in a fixed cell (24 atoms, 16 k-points, cell with vacuum, 5 steps): 21 s on 4 vCPUs (Intel Xeon).", "r²SCAN single point, 9 runs: from 7 s (12 atoms, 100 k-points) to 23 s (36 atoms, 25 k-points, cell with vacuum) on 4 vCPUs (Intel Xeon), summing to 2.4 min.", "r²SCAN single point, 4 runs (cell with vacuum): from 14 s (60 atoms, 15 k-points) to 33 s (144 atoms, 9 k-points) on 16 vCPUs, summing to 86 s.", "r²SCAN single point with band energies, 3 runs (cell with vacuum): from 11 s (36 atoms, 25 k-points, bands at 12 k-points) to 72 s (144 atoms, 9 k-points, bands at 17 k-points) on 16 vCPUs (AMD EPYC), summing to 1.7 min.", "r²SCAN single point with band energies, 2 runs (12 atoms, bands at 1 k-point): 6 s (100 k-points) and 6 s (75 k-points) on 4 vCPUs (Intel Xeon).", "HSE06 single point with band energies (12 atoms, 100 k-points, bands at 2 k-points): 15 s on 16 vCPUs (AMD EPYC).", "HSE06 single point, 3 runs (cell with vacuum): from 16 s (36 atoms, 6 k-points) to 83 s (96 atoms, 4 k-points) on 16 vCPUs, summing to 1.9 min.", "Together these used 4.8 vCPU-hours.", "These runs were for 3 cuts of its faces together."]}}